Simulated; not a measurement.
{"formula": "SrGaS3", "space_group": "P-1", "property": "relaxed structure and formation energy", "method": {"name": "r²SCAN", "program": "dft", "known_error": "On compounds other than oxides and halides in our tests, it missed measured formation enthalpies by 0.06 eV per atom and volumes by 1.6% on average. Its competing phases and elements may have used any of our builds. Put on one zero, their energies agreed within 0.13 meV per atom in nine of ten, but about one magnetic run in fifty ended in another state."}, "notes": ["A learned potential took the relaxation's first steps, and DFT finished it. No distortion of lower symmetry was looked for, except any that an order of spins or orbitals brings, so the crystal may be unstable against one.", "The hull is built from a list of measured and predicted phases of these elements, in the same method. Most of those were relaxed by a learned potential and then loosely by DFT, which in a few left the potential's cell as it was.", "A label such as S1 counts that element's sites, in the structure's order.", "Our list of phases has no other structure of this formula, so none was compared.", "The gap in r²SCAN is typically 20 to 30% too narrow, by our tests."], "structure": {"cell": {"a": 4.59, "b": 7.247, "c": 7.345, "alpha": 81.73, "beta": 84.58, "gamma": 85.36}, "sites": [["Sr", "2i", 0.2412, 0.3371, 0.3013], ["Ga", "2i", 0.0532, 0.1333, 0.8158], ["S", "2i", 0.1812, 0.9199, 0.4417], ["S", "2i", 0.2345, 0.8357, 0.9166], ["S", "2i", 0.288, 0.386, 0.7034]], "relaxed_in": "r²SCAN", "before_relaxation": {"source": "a calculated one from the Alexandria database", "space_group": "P-1", "cell": {"a": 4.628, "b": 7.263, "c": 7.426, "alpha": 81.94, "beta": 84.21, "gamma": 85.27}, "sites": [["Sr", "2i", 0.2386, 0.3371, 0.3032], ["Ga", "2i", 0.0537, 0.133, 0.8156], ["S", "2i", 0.1817, 0.9202, 0.4416], ["S", "2i", 0.2303, 0.8323, 0.9148], ["S", "2i", 0.2893, 0.3859, 0.6993]]}}, "values": {"formation_energy_eV_per_atom": -1.377, "energy_above_hull_meV_per_atom": 81, "cohesive_energy_eV_per_atom": 4.08, "band_gap_eV": 2.74, "gap_is_direct": false, "least_direct_gap_eV": 3.04, "density_g_per_cm3": 3.51, "volume_Å3_per_atom": 24.01, "magnetic_order": "none", "dimensions_of_bonding": 3, "is_polar": false, "nearest_neighbours_Å": {"S–S": 2.13, "Ga–S": 2.22, "Sr–S": 3.02}, "neighbours": {"Sr": "8 S at 3.02 to 3.63 Å [2 more S at 4.26 to 4.34 Å]", "Ga": "4 S (1 at 2.22, 2 at 2.29 and 1 at 2.36 Å) [GaS₄ tetrahedron, angles 94 to 130°]", "S1": "1 S at 2.13 Å, 1 Ga at 2.36 Å (S–S–Ga 95°) and 3 Sr (1 at 3.08, 1 at 3.11 and 1 at 3.63 Å)", "S2": "2 Ga at 2.29 Å (86° apart) and 2 Sr at 3.05 and 3.25 Å", "S3": "1 Ga at 2.22 Å and 3 Sr (1 at 3.02, 1 at 3.05 and 1 at 3.06 Å)"}, "shortest_distances_of_other_pairs_Å": {"Ga–Ga": 3.11, "Sr–Ga": 3.9}, "lowest_mixture_of_other_formulas": [{"formula": "SrGa2S4", "space_group": "Fddd", "share_of_atoms": 0.7, "formation_energy_eV_per_atom": -1.379, "structure_is_from": "the Materials Project"}, {"formula": "SrS", "space_group": "Fm-3m", "share_of_atoms": 0.2, "formation_energy_eV_per_atom": -2.464, "structure_is_from": "the Materials Project"}, {"formula": "S", "share_of_atoms": 0.1}], "energy_above_that_mixture_meV_per_atom": 81}, "notes_on_the_results": {"notes": ["Through its 8 S, Sr shares faces with 2 Sr, edges with 4 Sr and 2 Ga, and corners with 6 Ga. Through its 4 S, Ga shares edges with 2 Sr and 1 Ga, and corners with 6 Sr.", "The formation energy is relative to fcc Sr (ferromagnetic in r²SCAN, unlike the real metal; the moments lower that metal by about 8 meV per Sr atom), α-Ga and orthorhombic S₈.", "No moments survive from a start with parallel spins.", "The band gap is indirect, from the zone-boundary point k = (0.5, 0.5, 0) to a point near k = (−0.1, 0.17, 0.14). The least direct gap lies at the zone-boundary point k = (0.5, 0.5, 0). Here k is in the reciprocal axes of the conventional cell."]}, "run_times": {"relaxation_and_ground_state": ["The learned potential PET-MAD, first guess at the structure, which DFT may not use (10 atoms): 16 s on 4 vCPUs (AMD EPYC).", "r²SCAN single point (10 atoms, 45 k-points, spin-polarised): 13 s on 4 vCPUs (AMD EPYC).", "r²SCAN single point (10 atoms, 168 k-points): 9 s on 16 vCPUs (AMD EPYC).", "r²SCAN relaxation (10 atoms, 45 k-points, 6 steps): 10 s on 16 vCPUs (AMD EPYC).", "r²SCAN single point with band energies (10 atoms, 45 k-points, bands at 170 k-points): 8 s on 16 vCPUs (AMD EPYC).", "r²SCAN single point with band energies, 2 runs (10 atoms, 45 k-points): 10 s (bands at 30 k-points) and 12 s (bands at 38 k-points) on 4 vCPUs (AMD EPYC).", "Together these used 11 vCPU-minutes."]}}